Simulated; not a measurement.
{"material": "amorphous Al₅₄Hf₄₁Ta₅ oxide", "nominal_atomic_percent": {"Al": 19.6, "Hf": 14.88, "O": 63.7, "Ta": 1.81}, "how_its_cells_were_made": "The learned potential PET-MAD-S 1.6 cooled 6 melts of about 101 atoms (starting temperature 4100 to 4300 K) at 91 to 95 K/ps, with its pressure corrected to DFT's, to 45% of their starting temperature, and then to 300 K in a few ps. VASP, in r²SCAN+rVV10 without spin, then relaxed each glass's atoms and volume at 0 K. Springs kept the hot anions from pairing. So fast a quench leaves more disorder than a real glass has, and the composition may really crystallise or unmix.", "cell": "Number 1 of 6. One cell's values scatter about the glass's.", "atoms_in_the_cell": {"Al": 20, "Hf": 15, "O": 65, "Ta": 2}, "structure": {"method": "A learned potential's quench, last relaxed in r²SCAN+rVV10 by our DFT code.", "cubic_cell_side_angstrom": 10.479, "positions_angstrom": {"Al": [[8.08, 8.86, 9.6], [5.36, 2.12, 5.56], [6.04, 4.88, 5.29], [6.18, 7.49, 1.76], [8.47, 3.84, 6.48], [3.2, 0.89, 0.21], [0.28, 1.48, 6.22], [1.7, 9.1, 10.47], [8.65, 6.97, 6.2], [3.78, 0.85, 7.42], [9.44, 3.6, 0.15], [3.83, 3.22, 9.64], [4.48, 5.04, 2.49], [4.68, 2.24, 2.47], [2.64, 6.19, 9.21], [6.26, 4.65, 0.14], [7.73, 8.51, 3.64], [7.18, 4.01, 2.52], [8.67, 6.23, 9.34], [9.55, 7.89, 1.62]], "Hf": [[6.07, 6.58, 7.79], [2.29, 7.07, 2.29], [4.02, 7.71, 5.03], [0.71, 10.2, 3.28], [1.06, 9.28, 7.12], [0.83, 4.2, 8.18], [2.75, 3.43, 5.32], [4.64, 8.29, 10.0], [1.82, 3.23, 2.09], [10.3, 0.76, 9.6], [6.88, 1.76, 8.85], [7.73, 0.68, 1.33], [0.93, 6.34, 5.95], [4.87, 9.85, 3.18], [6.7, 9.69, 6.59]], "O": [[5.57, 3.44, 9.44], [7.24, 2.21, 2.62], [9.52, 2.53, 5.56], [9.43, 6.21, 4.72], [3.18, 2.64, 0.71], [6.28, 0.85, 0.08], [6.96, 9.95, 2.72], [10.18, 7.85, 6.54], [5.68, 1.11, 7.17], [7.01, 3.07, 5.37], [1.08, 4.0, 3.98], [7.66, 8.26, 5.46], [5.85, 7.97, 3.55], [9.74, 4.89, 9.46], [7.86, 4.32, 0.9], [3.58, 1.67, 5.91], [1.27, 6.52, 3.94], [8.64, 1.97, 10.36], [7.72, 10.25, 8.4], [4.2, 0.68, 1.74], [4.59, 8.43, 1.52], [5.24, 1.37, 3.94], [7.89, 7.33, 2.25], [2.74, 5.16, 1.66], [1.38, 2.7, 6.77], [5.17, 6.36, 6.0], [0.02, 6.38, 1.85], [9.13, 7.56, 10.34], [4.73, 3.8, 5.79], [1.23, 6.28, 8.21], [0.73, 0.02, 5.29], [5.46, 3.62, 1.61], [5.05, 9.5, 5.36], [0.61, 9.21, 9.11], [2.69, 4.43, 9.18], [2.53, 7.41, 0.02], [1.67, 1.42, 2.95], [6.08, 4.97, 3.55], [7.69, 0.46, 5.28], [7.0, 5.62, 9.32], [5.46, 5.98, 1.11], [3.36, 9.74, 10.03], [8.66, 4.0, 3.55], [9.5, 8.91, 3.19], [1.0, 8.75, 1.64], [10.38, 0.55, 7.61], [3.62, 1.62, 8.99], [8.09, 7.38, 7.99], [2.32, 7.81, 6.11], [0.4, 2.71, 9.55], [5.64, 8.54, 7.97], [7.43, 5.42, 6.37], [2.84, 9.93, 7.44], [3.81, 6.37, 3.53], [2.34, 4.99, 6.37], [4.35, 6.53, 8.9], [6.6, 8.36, 0.02], [1.41, 0.5, 0.33], [9.01, 9.96, 0.31], [8.09, 2.95, 7.92], [9.96, 4.88, 6.78], [2.96, 8.92, 3.55], [9.5, 1.0, 3.03], [10.45, 3.79, 1.62], [3.6, 3.43, 3.33]], "Ta": [[8.31, 1.85, 4.23], [10.19, 5.19, 3.29]]}}, "density": {"method": "The volume that VASP's r²SCAN+rVV10 gave after the learned potential's quench.", "known_error": "It was 4% from the measured density (root mean square) in 45 oxide glasses and dense films.", "g_per_cm3": 6.67}, "thermal_conductivity": {"method": "Calculated by the harmonic theory of Allen and Feldman, in r²SCAN+rVV10 without spin, by our plane-wave PAW DFT code. That relaxed the cell's atoms again at its volume, to 0.003 eV/Å, and found its force constants by perturbation theory, at 500 eV and Γ. They were interpolated to 4×4×4 wavevectors, with the long-ranged forces of the Born charges. A mode's diffusivity sums its couplings to the others by the heat flux, and we gave that sum's delta function a Gaussian's standard deviation of 1.3 meV, which is four spacings of the lower half of the modes. The modes have Bose–Einstein statistics, and the structure is frozen at every temperature. Anharmonicity, the long free paths of sound waves, any electrons' heat and a film's interfaces are left out.", "known_error": "It usually reads low, and it failed its check on films. For about 55 bulk oxide glasses at room temperature, it gave a median 0.8 of the measured value, and 0.65 to 1.1 for eight in ten. About a quarter of those were measured as diffusivities, which we multiplied by our own heat capacities. For 19 oxide and nitride films the median was 0.8 too, but that range was 0.5 to 1.6, and it predicted the changes between one laboratory's films no better than assuming none. In–Zn and In–Ga–Zn oxides read 0.45 to 0.75, and no oxide of Hf or Zr could be checked. Other temperatures are nearly unchecked, and the cold values can be much lower still, as Si₃N₄'s was at 100 K.", "at_300_k_w_per_m_k": 0.952, "along_x_y_and_z_at_300_k_w_per_m_k": [0.889, 0.987, 0.981], "by_temperature_w_per_m_k": {"100 K": 0.388, "150 K": 0.585, "200 K": 0.743, "250 K": 0.863, "300 K": 0.952, "400 K": 1.07, "500 K": 1.13, "600 K": 1.17}}, "dielectric_response": {"method": "Perturbation theory in r²SCAN+rVV10 by our DFT code, on a shifted 2×2×2 mesh, with the ions' part from the harmonic modes at Γ. One soft mode can dominate that part in a cell.", "known_error": "These weren't themselves checked against measurements. In 356 oxide cells both constants were a median 2% above those of a method in VASP, whose static constant erred by about 25% against measured oxides. That one was 1.6 to 1.8 times too high for five of nine films with much La or Zr, and only 0.4 to 0.6 of the four highest measured constants, those of Nb₂O₅, SrTa₂O₆, LaLuO₃ and a bismuth borate.", "electronic_dielectric_constant": 3.7, "static_dielectric_constant": 15.7, "mean_born_charges_e": {"Al": 3.01, "Hf": 4.76, "O": -2.2, "Ta": 5.55}}, "run_times": ["r²SCAN+rVV10 relaxation, perturbation theory with a field and Allen–Feldman sums in our DFT code (102 atoms): 578 s on 16 vCPUs (AMD EPYC)."]}